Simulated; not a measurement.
{"formula": "NiP3O9", "space_group": "Pbcm", "property": "Bader charges", "method": {"name": "r²SCAN+U (U = 2.4 eV on Ni), with Bader's analysis of the density", "program": "our DFT code", "known_error": "In our tests on over 100 crystals, our DFT code's and VASP's mean charges of an element differed by 0.01 e in the median, and by about 0.3 e at most, in perchlorates, where our DFT code's match a calculation with all the electrons."}, "notes": ["Sites are numbered by element in the order of the structure's list, and are given only where an element's atoms differ by 0.05 e or more.", "A Bader charge is not an oxidation state: in a salt it's usually smaller, and in an alloy it also counts how the atoms share the space.", "Our own script averages the atoms' charges, and gives any maximum of the density on a bond between two like atoms of a non-metal or metalloid to those atoms.", "The remaining notes are on the crystal's structure and ground state.", "In our tests on oxides, the gap in r²SCAN with a U missed measured ones by 0.5 eV on average, and was about as often too wide as too narrow.", "r²SCAN+U can choose the wrong magnetic order, or give one to a crystal that really has none."], "structure": {"cell": {"a": 4.932, "b": 11.71, "c": 12.825}, "sites": [["Ni", "4a", 0, 0, 0], ["P", "4c", 0.2241, 0.25, 0], ["P", "8e", 0.5089, 0.5832, 0.1334], ["O", "4d", 0.3936, 0.1004, 0.25], ["O", "8e", 0.0662, 0.152, 0.5437], ["O", "8e", 0.2142, 0.5605, 0.1283], ["O", "8e", 0.3113, 0.5053, 0.5829], ["O", "8e", 0.4242, 0.2073, 0.0884]], "relaxed_in": "r²SCAN+U (U = 2.4 eV on Ni)", "starting_structure": "a calculated one from the Alexandria database"}, "values": {"mean_charges_e": {"Ni": 1.64, "P": 3.89, "O": -1.48}, "charges_of_unlike_sites_e": {"O1": -1.6, "O2": -1.41, "O3": -1.46, "O4": -1.39, "O5": -1.59}, "mean_basin_volumes_Å3": {"Ni": 7.4, "P": 2.9, "O": 15.9}}, "ground_state": {"method": "r²SCAN+U", "program": "our DFT code", "energy_above_hull_meV_per_atom": 56, "magnetic_order": "antiferromagnetic"}, "notes_on_the_results": {"notes": ["The basins leave out 14% of the cell, where the density is under 0.001 electrons per bohr³."]}, "run_times": {"this_property": ["Our DFT code, r²SCAN+U single point with Bader charges (104 atoms, 36 k-points, spin-polarised): 6.1 min on 16 vCPUs (AMD EPYC)."]}}